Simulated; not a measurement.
{"property": "adsorption energy", "adsorbate": "B2H6", "adsorbate_name": "diborane", "adsorbate_formula": "H6B2", "surface": "bare bixbyite In₂O₃(111)", "series": ["Adsorption of B2H6 on bare oxides, changing the oxide", "Adsorption of B2H6 on bixbyite In₂O₃(111), changing how the surface is ended"], "definition": "The energy of the slab with one adsorbate, less those of the relaxed clean slab and the free adsorbate, so that a negative one means binding. It has no zero-point, thermal or spin–orbit term.", "method": "Plane-wave PAW DFT in our DFT code, with a dipole correction and Gaussian smearing of 0.01 eV, extrapolated to none. r²SCAN+rVV10 relaxed the slabs at a cutoff of 570 eV with the Γ point. rev-vdW-DF2, RPBE-D3, HSE06-D3 and ωB97M-V are self-consistent single points on those structures, at 510 eV (570 for ωB97M-V). D3 is the dftd3 library's, with zero damping for RPBE and Becke–Johnson damping for HSE06. VASP 6.6.1 repeated the main single points at 600 eV, from two starts of the spins and with a free moment. The free adsorbate is in a box, at Γ. Our DFT code's cutoffs are the middle of a smooth edge, and its single points have its search for lower electronic states. The slab's runs have no spin, and that with the adsorbate was tested for a magnetic state.", "slab": "The slab was cut from the bulk crystal, with 3 trilayers, of which the lowest is held. Its back is bare and relaxed. Its cell has 72 O and 48 In, and one adsorbate on one side, which is 0.56 per nm².", "search": "The learned potential PET-MAD with D3 proposed poses from 80 starts and 48 further moves, and a second search proposed other sites for a product. DFT took a few steps in 10 trials, and went on to relax 3. The search was for the whole molecule, and didn't look for its reactions, whose products may lie much lower. Starts were put in contact, so a barrier may lie between the gas and a structure here.", "known_errors": "Against 25 measured energies of small molecules on bare MgO, TiO₂ and ZnO, r²SCAN+rVV10 passed our check. It missed them by 0.12 eV on average (20% of their mean), always binding too strongly, and changes between like cases by 0.08 eV (23%). The other methods' errors in the energies were 9% in rev-vdW-DF2, 17% in RPBE-D3, 24% in HSE06-D3 and 19% in ωB97M-V. None of those adsorbates had B, so this case counts as unchecked. In 76 adsorptions of molecules on silicon and, less often, its oxide and nitride, mostly weak ones, the mean differences from our values corrected to CCSD(T) were 8% (0.05 eV) for r²SCAN+rVV10, 10% for rev-vdW-DF2, 12% for ωB97M-V, 15% for RPBE-D3 and 17% for HSE06-D3. In 70 random cases, two searches that were at least as thorough as this one differed by over 0.05 eV in five (by up to 1.2 eV, or about 50%), and in a sixth only one of them found a minimum with the molecule whole. So a lower structure is missed in a few per cent or more. In 25 cases, 1.3 to 2 times the area moved the energy by 0.02 eV on average (1%), and 0.19 at most. In 27 cases on nine crystalline faces, a slab half as thick again moved it by 0.01 eV on average (1%) and 0.08 at most, but on rutile TiO₂(110) the thickness moved it by up to 0.3 eV (12%).", "doubts": ["Some of these results are doubtful; see the notes after them."], "adsorption_energy_eV": {"r²SCAN+rVV10": -0.61, "rev-vdW-DF2": -0.47, "RPBE-D3": -0.39, "HSE06-D3": -0.6, "ωB97M-V": -0.58, "r²SCAN+rVV10 in VASP": -0.6}, "agreement": "The 5 functionals agree on the sign. They span 0.22 eV, or 36% of r²SCAN+rVV10's value.", "lower_product_from_another_start": {"about": "So in r²SCAN+rVV10 the whole adsorbate is at best metastable. The barrier to this wasn't calculated and may be high, and other products may lie lower.", "mesh": "This state may have a partly filled band, so it and the clean slab also had single points with a Γ-centred 3×3 mesh. Those raise its energy in r²SCAN+rVV10 by 0.87 eV (30% of the first value), and give the values here. A rise from filling a band belongs to this coverage, and would be smaller for a more dilute adsorbate.", "binding": "It is split into 2 × BH2 (bonded to the surface's O) and H2 (with no bond to the surface). Within the adsorbate 4 B–H bonds opened and 1 H–H bond formed. Within the slab 1 In–O bond opened.", "energy_from_the_same_zero_eV": {"r²SCAN+rVV10": -2.01, "rev-vdW-DF2": -2.47, "RPBE-D3": -2.06, "HSE06-D3": null, "ωB97M-V": null}, "why_null": {"HSE06-D3": "It was run only on the first mesh, which is too coarse for this state.", "ωB97M-V": "This state may have a partly filled band, which a hybrid with full exchange at long range doesn't suit."}, "the_same_on_the_first_mesh_which_is_too_coarse_eV": {"r²SCAN+rVV10": -2.88, "rev-vdW-DF2": -3.35, "RPBE-D3": -2.92, "HSE06-D3": -2.75, "ωB97M-V": null}}, "log10_of_the_desorption_rate_per_s": {"about": "Only an estimate, which takes the binding energy for the barrier. Its prefactor of 1e15 per second is assumed, and could be off by two or three powers of ten. Each 0.1 eV of error in the energy is about another, and r²SCAN+rVV10 mostly binds too strongly, so the true rate is probably higher, and may lie outside the range. A reaction may come first.", "150 °C": {"r²SCAN+rVV10": 8, "range_over_the_functionals": [8, 10]}, "300 °C": {"r²SCAN+rVV10": 10, "range_over_the_functionals": [10, 12]}}, "in_r²SCAN+rVV10": {"geometry": {"about": "A bond here is a distance within 0.4 Å of the sum of two covalent radii, or 0.3 Å with H, and a partial one within about 0.7 Å.", "binding": "Its H is near enough to the surface's In for a long or partial bond.", "bonds_to_the_surface": {"adsorbate H (which had bonds to 1 B) to surface In (which had bonds to 5 O)": {"ang": [2.38], "bond_index_ICOBI": [0.06]}}, "height_of_its_lowest_B_over_the_outermost_O_ang": 1.83, "its_most_changed_bonds_free_and_adsorbed_ang": {"B–H": [[1.313, 1.33], [1.188, 1.204], [1.188, 1.202], [1.313, 1.32]]}, "largest_move_in_the_slab_but_for_H_ang": {"O": 0.05}, "shortest_distance_to_its_periodic_images_ang": 11.31}, "parts_of_the_energy_eV": {"straining_the_slab": 0.02, "straining_the_adsorbate": 0.03, "joining_the_two_in_those_shapes": -0.66}, "rVV10's_term_within_the_whole_eV": -0.23, "bader_charges_e": {"net_on_the_adsorbate's_atoms": 0.01, "at_its_closest_bonds_before_and_after": {"adsorbate H (which had bonds to 1 B)": [-0.61, -0.64], "surface In (which had bonds to 5 O)": [1.89, 1.9]}}, "dipole_of_the_free_adsorbate_debye": 0.0, "shift_of_the_vacuum_level_on_adsorption_eV": -0.19, "other_relaxed_structures_on_the_first_mesh": [{"binding": "No atom of it is within bonding distance of the surface, and it has no ordinary hydrogen bond.", "energy_from_the_same_zero_eV": -0.53}], "structure": {"about": "In Å, from the slab's nearest atom, with z along the outward normal.", "cell_ang": [[14.324, 0.0, 0.0], [-7.162, 12.405, 0.0], [0.0, 0.0, 29.0]], "adsorbate": ["B 0.29 -0.68 3.14", "H -0.62 -0.52 3.88", "H 1.38 -0.88 3.85", "H 0.55 0.15 2.31", "B 1.37 -2.04 3.20", "H 2.28 -2.00 2.41", "H 0.20 -1.89 2.63", "H 1.30 -2.91 4.00"], "nearest_atoms_of_the_slab": ["In 0.00 0.00 0.00", "In 2.12 -3.30 0.36", "O 0.37 -4.02 1.32", "O -1.62 -1.08 0.80", "O 1.88 0.92 -0.11", "O 3.56 -1.82 -0.30", "In -1.22 -3.09 0.18", "O 3.99 -4.21 0.94", "O 0.66 -2.01 -0.54", "O -1.58 1.53 -0.04", "In 4.03 0.21 0.20", "In 5.49 -2.84 0.45"]}}, "orbital_levels_from_the_vacuum_eV": {"about": "A thin slab's edges differ from a thick crystal's, and may be those of either face. An empty level within 1.2 eV of the vacuum is left out.", "r²SCAN+rVV10": {"clean_slab_over_the_whole_zone": {"highest_filled": -6.5, "lowest_empty": -5.09}, "free_adsorbate": {"highest_filled": -8.14, "lowest_empty": -1.6}, "with_the_adsorbate_on_the_mesh": {"highest_filled": -6.32, "lowest_empty": -4.87, "shares_of_those_on_the_adsorbate": [0.0, 0.01]}}, "HSE06": {"clean_slab_over_the_whole_zone": {"highest_filled": -7.18, "lowest_empty": -4.79}, "free_adsorbate": {"highest_filled": -8.85, "lowest_empty": -1.37}, "with_the_adsorbate_on_the_mesh": {"highest_filled": -7.01, "lowest_empty": -4.58, "shares_of_those_on_the_adsorbate": [0.0, 0.01]}}}, "notes_on_the_results": {"doubts": ["In the product from another start the highest filled level lies on the slab, and in HSE06 is 1.9 eV above that of the clean one, when both are counted from the vacuum on the slab's far side. That is close to the clean one's gap on the relaxations' mesh (2.4 eV), given that a transfer of charge also shifts the bands. So electrons have probably gone into the slab's conduction band. That energy may then depend more than usual on the coverage and the functional, and a self-trapped state, which could be lower, wasn't searched for."]}, "runs_below": "They are those on the slab with its adsorbate, and any that ran out of memory. The references' had like inputs, and are left out with their warnings. The first steps were stopped after six on purpose, which our DFT code can call a failure.", "run_times": ["search for poses with the learned potential PET-MAD-S 1.6.0 and D3 (128 atoms): 1,427 s on 16 vCPUs (AMD EPYC).", "r²SCAN+rVV10 first steps from several poses in our DFT code, 3 runs (128 atoms): 375 to 601 s each on 8 vCPUs (AMD EPYC).", "r²SCAN+rVV10 relaxation in our DFT code, 2 runs (128 atoms): 57 to 1,085 s each on 8 vCPUs (AMD EPYC).", "relaxations with a learned potential, and not DFT (128 atoms): 36 s on one shared H100.", "r²SCAN+rVV10 single point in our DFT code, 4 runs (128 atoms): 140 to 588 s each on 16 vCPUs (AMD EPYC, Intel Xeon).", "rev-vdW-DF2 and RPBE single points in our DFT code, 2 runs (128 atoms): 48 to 50 s each on 8 vCPUs (AMD EPYC).", "HSE06 single point in our DFT code, 2 runs (128 atoms): 484 to 1,656 s each on 8 vCPUs (AMD EPYC, Intel Xeon).", "run in our DFT code that needed more memory, 2 runs: 693 to 1,157 s each on 8 vCPUs (AMD EPYC, Intel Xeon).", "ωB97M-V single point in our DFT code, 2 runs (128 atoms): 1,207 to 2,337 s each on 16 vCPUs (Intel Xeon).", "rev-vdW-DF2 single point in our DFT code (128 atoms): 287 s on 16 vCPUs (Intel Xeon).", "RPBE single point in our DFT code (128 atoms): 170 s on 16 vCPUs (Intel Xeon)."]}